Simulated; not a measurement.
{"formula": "MnPd6Pt2", "space_group": "C2/m", "property": "Bader charges", "method": {"name": "r²SCAN, with Bader's analysis of the density", "program": "our DFT code", "known_error": "In our tests on over 100 crystals, our DFT code's and VASP's mean charges of an element differed by 0.01 e in the median, and by about 0.3 e at most, in perchlorates, where our DFT code's match a calculation with all the electrons."}, "notes": ["Sites are numbered by element in the order of the structure's list, and are given only where an element's atoms differ by 0.05 e or more.", "A Bader charge is not an oxidation state: in a salt it's usually smaller, and in an alloy it also counts how the atoms share the space.", "Our own script averages the atoms' charges, and gives any maximum of the density on a bond between two like atoms of a non-metal or metalloid to those atoms.", "Electrons between the atoms, as in an electride, count as an atom's unless the density has a maximum there.", "The values leave out spin–orbit coupling.", "The remaining notes are on the crystal's structure and ground state.", "r²SCAN can give a metal moments that are too large, or that the real one lacks, and can choose the wrong order."], "values": {"mean_charges_e": {"Mn": 1.04, "Pd": -0.04, "Pt": -0.39}, "charges_of_unlike_sites_e": {"Pd1": -0.02, "Pd2": -0.12, "Pd3": 0.02}, "mean_basin_volumes_Å3": {"Mn": 10.2, "Pd": 14.9, "Pt": 17.5}}, "structure": {"cell": {"a": 8.729, "b": 3.924, "c": 8.25, "beta": 107.96}, "sites": [["Mn", "2a", 0, 0, 0], ["Pd", "4i", 0.002, 0, 0.6712], ["Pd", "4i", 0.3317, 0, 0.1103], ["Pd", "4i", 0.3334, 0, 0.4448], ["Pt", "4i", 0.3374, 0, 0.781]], "relaxed_in": "r²SCAN", "starting_structure": "a calculated one from the Alexandria database"}, "ground_state": {"method": "r²SCAN", "program": "our DFT code", "energy_above_hull_meV_per_atom": 24, "magnetic_order": "antiferromagnetic"}, "run_times": {"this_property": ["Our DFT code, r²SCAN single point with Bader charges (18 atoms, 384 k-points, spin-polarised): 81 s on 16 vCPUs (AMD EPYC)."]}}